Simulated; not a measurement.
{"defect": "Ge in place of Ga", "passivant": "H", "place": "3.2 Å into the GaN from interface 1, the Ga face, (0001), of GaN under Si₃N₄", "stack": "Si₃N₄ on the polar faces of GaN", "series": ["H beside an impurity on one Ga site of GaN (at Ga120) in a stack of Si₃N₄ on the polar faces of GaN, by the impurity"], "model": "The clean cell has 292 atoms and is 11.5 × 11.5 Å in the plane. It repeats 12 Å of GaN and 11 Å of amorphous Si₃N₄, with no vacuum. In the plane the GaN has r²SCAN's lattice constant (a = 3.184 Å). The film is one small network of about 3.0 g/cm³, which stands in for the glass. 10% of its atoms are H, which its band edges and permittivity leave out. Interface 1 has 13 Ga–N bonds to the film. Interface 2 has seven N–Si bonds to the film, with three threefold N atoms left unbonded to it. Both faces' bonding was chosen by counting electrons, to fill every bond and to offset the crystal's polarisation. In r²SCAN the highest filled level, which lies mostly on N in the film, is 0.4 eV over the channel's valence edge. The cell has one twofold N atom, five fourfold N atoms and one fivefold Si atom. The cell is one of 48 networks that were annealed by switching bonds under a model of springs, with 21 H atoms on chosen sorts of site. The learned potential PET-MAD relaxed the lowest, and r²SCAN chose among eight for a low energy, a clean gap, a small field in the channel and a usual density. The cell was aged until 47 anneals and pushes with PET-MAD proposed nothing that r²SCAN put 0.01 eV lower. r²SCAN then relaxed its atoms and its period. A real interface has many local structures, and this is only one.", "method": "Plane-wave PAW DFT in our DFT code, with waves that fade out about a cutoff of 510 eV and end at 561, the one k-point (¼, ¼, ¼) and 0.01 eV of Gaussian smearing. The meta-GGA r²SCAN and the screened hybrid HSE06 each relaxed all the atoms, at a fixed lattice. The learned potential PET-MAD, which knows no charge, relaxed 52 starts of the bare defect and 84 with the passivant, and proposed their forms. Rough neutral single points, and then the relaxed states' orbitals, suggested which charges could be stable with the Fermi level between about 0.0 and 3.5 eV on HSE06's scale below. No charge past ±4 was tried, nor past ±2 in a cell that differs from the clean one only by an O atom or an added H. r²SCAN relaxed the likeliest forms, and any that were built by rule, with the charge +1, 0 or −1 when bare and +2, +1 or 0 with the passivant. In each charge that the bare defect or the passivated one held, it also relaxed any new form among the lowest two that another learned potential found from those forms and 32 or more distortions. For the bare and the passivated defect that search had two rounds, whose starts and forms are counted together, repeats included. The second had more and other distortions, and handed up to twice as many forms to r²SCAN. HSE06 relaxed the lowest of them, and further starts. Each charge's lowest state was then solved again with a free spin and a search for lower electronic states. A charge counts only if it stays at the defect, and its periodic images are removed by this study's own solution of Komsa and Pasquarello's model for layered dielectrics. The single points are only of the charges that HSE06 holds. So small a cell can't show a shallow level. A layer's band edges are calculated apart, in the same functional on a k-mesh, and lined up by the potential at its inner atoms. They are the bulk material's, and lack a thin layer's confinement, though a monolayer's are those of the lone sheet. A crystal's have r²SCAN's shift from spin–orbit coupling, which nothing else has, and a glass's lie in the tails of its bands. No energy has vibrations or temperature.", "known_errors": "Against 10 measured activation energies of H₂'s reaction with dangling bonds and of the H's loss, with zero-point terms, HSE06 was 0.35 eV off on average (16% of their size). That missed our marks, but beat predicting no change between like cases. The others' mean misses were: HISS 0.36 eV (17%), r²SCAN 0.39 eV (18%). At the Si and Ge of a channel, its barriers counted from H₂ in the gas were on average 0.33 eV too low (21%), and its energies to free an H atom 0.48 eV too high (18%). Some of the measured barriers count from H₂ dissolved in the oxide, which could move that first error by 0.1 eV (6%) either way. Those are all in Si, SiGe, SiC or SiO₂, and no other material's, passivant's or step's energy was checked. r²SCAN's anharmonic X–H stretches were on average 2.6% from 12 measured ones, some of them on free surfaces. That failed our check, as it did no better between like cases than predicting no change. Against 10 measured levels of dangling bonds at Si and SiC under SiO₂, HSE06 was 0.58 eV off on average (28% of the gap). That failed our check, as it did no better between like cases than predicting no change. On Si its +1/0 levels were on average 0.31 eV too low (28%), and its 0/−1 levels 0.13 eV too high (12%). On SiC those of a C adatom over a second-layer C, which may not be the measured centre, were 2.01 eV too high (62%). On the hollow site, which was tried afterwards, its +1/0 level was 0.43 eV too low (13%), and its 0/−1 level 0.92 eV too high (28%). Against 46 measured levels of main-group defects in bulk crystals, placed in the middle of such stacks' channels, HSE06 gave a value for 43, and was 0.13 eV off on average (7% of the gap). That missed our marks, but beat predicting no change between like cases. Against 24 measured levels of transition metals placed likewise, HSE06 was 0.18 eV off on average (13% of the gap). That passed our check. Against 9 measured levels in insulators, which are less surely assigned, HSE06 gave a value for 7, and was 0.54 eV off on average (8% of the insulator's calculated gap), mostly too low. That missed our marks, but beat predicting no change between like cases. Against 36 measured valence offsets at insulators, HSE06 was 0.73 eV off on average (36% of their size), mostly too low. That missed our marks, but beat predicting no change between like cases. HSE06's isotropic hyperfine couplings were a median of 22% from 9 measured ones. That missed our marks, but beat predicting no change between like cases. This stack's HSE06 barrier for holes from amorphous Si₃N₄ into GaN, at its (0001) face, is 0.10 eV (23%) over the median of 4 laboratories' measurements, which span 1.6 eV. This stack's HSE06 barrier for holes from GaN into amorphous Si₃N₄, at its (000-1) face, is 0.51 eV (11% of the latter layer's calculated gap) under the median of 2 laboratories' measurements. At the nitride's K centre (a dangling bond on Si with three N behind it), HSE06 had the neutral's spin on that Si, as measured, at 6 of 6 sites, and the measured negative U at 2 of 6 sites (with no value at 1). The mean of its two levels was 1.22 eV too low (27% of the gap). This is no independent check. A 4×4 k-mesh moved r²SCAN's formation energies of seven defects by up to 0.03 eV (about 1%) in a stack on Si that is 12 Å wide, and a Si vacancy's by 0.18 eV (about 5%) in one of 11 Å. The search for forms had one round unless the method says two, and it can miss a lower one, above all in a glass. After one round, a harder search put some charge over 0.1 eV lower in r²SCAN in 18 of 70 random defects, by 0.55 eV on average (19% of those formation energies) and up to 1.3. After two, a third round did so in 8 of 50 others, by 0.47 eV on average (23% of those formation energies) and up to 1.0. A state with fewer than two unpaired electrons had our DFT code's light search for lower electronic states, and its standard one lowered none of 180 such states. In 139 defects, VASP's r²SCAN levels on the same structures differed by 0.02 eV on average (0.8% of the first layer's HSE06 gap). In 73 cases drawn at random, a wider search from another seed found a passivated form over 0.1 eV lower in r²SCAN for 21, by up to 3.44 eV (74% of its binding energy). In 69 cases, VASP's r²SCAN binding energy on the same structures differed by 0.03 eV on average (0.5%).", "notes": ["In HSE06's charge +2 and +1 the passivant isn't bonded to Ge293, as it is in the rest. A level between the two sorts moves the passivant, which may have a barrier.", "The lone interstitial: In HSE06's charge +1 it brings the new bonds N5–Ga50 and N65–H293.", "In HSE06 the valence band of amorphous Si₃N₄ reaches into the gap of GaN, to 0.55 eV, so a level or a Fermi level under that lies in that band.", "Bare: At a level outside the gap of GaN, one of the two charges would in time give its carrier to those bands. It stays at the defect here, since this thin cell's gap is wider or its own atoms hold it.", "With the passivant: In charge +1 it lies 2.2 Å into the GaN from interface 1, the Ga face, (0001), of GaN under Si₃N₄."], "conventions": "Edges, levels and orbitals count from each functional's own valence edge of GaN, where that layer comes nearest to the bare defect, though a lone interstitial inside that layer counts from the edge at its own place. A built-in field makes that edge vary with depth, which moves any energy that changes the charge. A binding energy is what it takes to remove the passivant, and a reaction energy is negative where passivation gives energy off. An energy at an edge or at mid-gap has the Fermi level there in GaN, and each defect in its lowest held charge. Atoms keep their numbers in the clean stack, added ones follow those, and z runs across the layers. Each near atom is at its periodic image nearest the defect, so a bond may cross the cell's edge. An IAO charge is an atom's charge in our DFT code's intrinsic atomic orbitals.", "band_edges_eV": {"HSE06": {"GaN": {"valence": 0.0, "conduction": 3.21}, "amorphous Si₃N₄": {"valence": 0.55, "conduction": 4.99}}, "HISS": {"GaN": {"valence": 0.0, "conduction": 4.06}, "amorphous Si₃N₄": {"valence": 0.45, "conduction": 5.72}}, "TASK": {"GaN": {"valence": 0.0, "conduction": 3.11}, "amorphous Si₃N₄": {"valence": 0.63, "conduction": 5.15}}, "r²SCAN": {"GaN": {"valence": 0.0, "conduction": 2.36}, "amorphous Si₃N₄": {"valence": 0.61, "conduction": 4.16}}, "G₀W₀ from HSE06, in the bulk crystal, on HSE06's scale, with no like correction to the defect's levels": {"known_error": "G₀W₀'s edges aren't shown to be better than the hybrids'. It has no vertex terms or vibrations, its gap of Si is 1.41 eV, or 26% over the 1.12 measured at room temperature, and a start from r²SCAN made seven crystals' gaps 6 to 15% narrower.", "GaN": {"valence": -0.8, "conduction": 3.11}}}, "binding_energy_eV": {"against a free H atom": {"with both in charge +1": {"HSE06": 0.62, "HISS": 0.69, "r²SCAN": 0.73}, "with both in charge 0": {"HSE06": 1.72, "HISS": 1.72, "r²SCAN": 1.71}, "at the valence edge": {"HSE06": 3.17, "HISS": 3.68, "r²SCAN": 2.64}, "at mid-gap": {"HSE06": 1.57, "HISS": 1.65, "r²SCAN": 1.46}, "at the conduction edge": {"HSE06": 1.3, "HISS": 1.23, "r²SCAN": 1.15}}, "against interstitial H, as found at one place 4.9 Å into the GaN": {"at the valence edge, where HSE06 gives that the charge +1": {"HSE06": -0.54, "r²SCAN": -0.5}, "at mid-gap, where HSE06 gives that the charge +1": {"HSE06": -0.54, "r²SCAN": -0.5}, "at the conduction edge, where HSE06 gives that the charge +1": {"HSE06": 0.8, "r²SCAN": 0.38}}}, "reaction_energy_at_mid-gap_eV": {"exchanging atoms with H₂ molecules": {"HSE06": 0.7, "HISS": 0.61, "r²SCAN": 0.88}}, "effect on the gap of GaN": {"bare, it has the charge +1 across the gap, as a fixed charge or an ionised donor; with the passivant, it has a deep level in the gap": ["HSE06", "r²SCAN"], "bare, it has a deep level in the gap; with the passivant, it has a deep level in the gap": ["HISS", "TASK"]}, "lowest_held_charges_as_the_Fermi_level_rises_through_that_gap": {"bare": {"HSE06": ["+1"], "HISS": ["+1", "−1"], "TASK": ["+1", "−1"], "r²SCAN": ["+1"]}, "passivated": {"HSE06": ["+2", "0"], "HISS": ["+2", "+1", "0"], "TASK": ["+2", "0"], "r²SCAN": ["+2", "+1", "0"]}}, "charge_transition_levels_eV": {"bare": {"+1/0, which are never the lowest together in HSE06": {"HSE06": 3.63, "HISS": 4.17, "TASK": 3.37, "r²SCAN": 2.92}, "+1/−1": {"HSE06": 3.39, "HISS": 3.87, "TASK": 3.05, "r²SCAN": 2.76}, "0/−1, which are never the lowest together in HSE06": {"HSE06": 3.15, "HISS": 3.56, "TASK": 2.73, "r²SCAN": 2.6}}, "passivated": {"+2/+1, which are never the lowest together in HSE06": {"HSE06": 2.55, "HISS": 2.98, "TASK": 2.17, "r²SCAN": 1.91}, "+2/0": {"HSE06": 2.54, "HISS": 3.07, "TASK": 2.08, "r²SCAN": 1.92}, "+1/0, which are never the lowest together in HSE06": {"HSE06": 2.53, "HISS": 3.15, "TASK": 1.99, "r²SCAN": 1.94}}}, "agreement_of_the_functionals": {"spread_of_the_binding_energy_at_mid-gap": "0.19 eV, or 12% of HSE06's binding energy", "all_give_the_reaction_with_the_elements_one_sign": true}, "bare_at_mid-gap_in_HSE06": [{"charge": "+1", "net_spin_moment_mu_B": 0, "atoms": [{"atom": "Ge293", "bonds_angstrom": {"N97": 1.872, "N105": 1.879, "N104": 1.896, "N135": 1.942}, "bond_angles_degrees": [106.7, 106.8, 109.5, 110.3, 110.4, 113.0], "iao_charge": 1.25}], "new_bonds_angstrom": {"N97–Ge293": 1.87, "N104–Ge293": 1.9, "N105–Ge293": 1.88, "N135–Ge293": 1.94}, "largest_move_of_a_host_atom_angstrom": {"within 5 Å": 0.1, "beyond": 0.05}, "included_correction_for_periodic_images_eV": 0.11}], "passivated_in_HSE06": [{"charge": "+2", "net_spin_moment_mu_B": 0, "atoms": [{"atom": "Ge293", "bonds_angstrom": {"N105": 1.851, "N104": 1.86, "N97": 1.868, "N135": 1.934}, "bond_angles_degrees": [104.0, 108.9, 109.0, 110.1, 112.1, 112.5], "iao_charge": 1.28}, {"atom": "H294", "bonds_angstrom": {"N135": 1.015}, "iao_charge": 0.26}, {"atom": "N135", "bonds_angstrom": {"H294": 1.015, "Ge293": 1.934, "Ga149": 1.994, "Ga150": 2.055}, "bond_angles_degrees": [98.4, 100.6, 108.5, 114.9, 115.3, 117.7], "iao_charge": -0.79, "iao_charge_in_the_clean_stack": -0.83}, {"atom": "Ga142", "bonds_angstrom": {"N240": 1.867, "N126": 1.889, "N121": 1.909}, "bond_angles_degrees": [109.6, 113.1, 135.1], "iao_charge": 0.9, "iao_charge_in_the_clean_stack": 0.89}], "new_bonds_angstrom": {"N97–Ge293": 1.87, "N104–Ge293": 1.86, "N105–Ge293": 1.85, "N135–Ge293": 1.93, "N135–H294": 1.01}, "broken_bonds_angstrom": {"N135–Ga142": 3.04}, "largest_move_of_a_host_atom_angstrom": {"within 5 Å": 0.67, "beyond": 0.08}, "included_correction_for_periodic_images_eV": 0.41, "near_atoms_angstrom": {"Ge293": [-0.36, -0.98, -0.52], "H294": [0.36, -0.49, 1.62], "N135": [-0.53, -0.93, 1.41], "N97": [1.38, -0.52, -1.02], "N105": [-1.61, 0.25, -1.11], "Ga106": [1.9, 1.28, -0.36], "Ga114": [-1.18, 2.08, -0.46], "N121": [1.93, 1.24, 1.64], "N129": [-1.2, 2.07, 1.48], "N91": [0.6, 2.56, -1.04], "Ga150": [-1.84, 0.43, 2.22], "N104": [-0.72, -2.71, -1.12], "Ga111": [2.79, -1.78, -0.41], "Ga136": [0.56, 2.55, 2.23], "Ga82": [1.46, -0.49, -3.08], "Ga142": [2.2, -0.37, 2.63], "Ga119": [-3.43, -0.25, -0.47], "Ga90": [-1.63, 0.29, -3.11], "Ga149": [-0.73, -2.8, 2.07], "N126": [2.87, -1.79, 1.57], "N240": [2.4, -0.8, 4.43]}}, {"charge": "+1", "net_spin_moment_mu_B": 1, "atoms": [{"atom": "Ge293", "bonds_angstrom": {"N105": 1.858, "N104": 1.869, "N97": 1.873, "N135": 1.89}, "bond_angles_degrees": [103.1, 106.8, 109.0, 111.5, 112.3, 114.0], "iao_charge": 1.28}, {"atom": "H294", "bonds_angstrom": {"N135": 1.036, "Ga142": 1.911}, "bond_angles_degrees": [170.9], "iao_charge": 0.23}, {"atom": "Ga142", "bonds_angstrom": {"H294": 1.911, "N240": 1.956, "N126": 1.978, "N121": 2.029}, "bond_angles_degrees": [84.8, 93.9, 104.1, 105.9, 128.8, 133.2], "iao_charge": 0.58, "iao_charge_in_the_clean_stack": 0.89}, {"atom": "N135", "bonds_angstrom": {"H294": 1.036, "Ge293": 1.89, "Ga149": 1.968, "Ga150": 2.027}, "bond_angles_degrees": [96.4, 100.0, 106.9, 111.9, 117.2, 120.1], "iao_charge": -0.81, "iao_charge_in_the_clean_stack": -0.83}], "new_bonds_angstrom": {"N97–Ge293": 1.87, "N104–Ge293": 1.87, "N105–Ge293": 1.86, "N135–Ge293": 1.89, "N135–H294": 1.04, "Ga142–H294": 1.91}, "broken_bonds_angstrom": {"N135–Ga142": 2.94}, "largest_move_of_a_host_atom_angstrom": {"within 5 Å": 0.53, "beyond": 0.09}, "hirshfeld_spins": {"Ga142": 0.38, "N135": 0.1, "N121": 0.1, "N240": 0.07}, "hyperfine_couplings_MHz": [{"atom": "Ga142", "isotope": "Ga-69", "isotropic": 2535.0, "principal_values": [2439.4, 2442.8, 2722.9]}, {"atom": "N135", "isotope": "N-14", "isotropic": 60.0, "principal_values": [54.7, 55.0, 70.3]}, {"atom": "H294", "isotope": "H-1", "isotropic": -33.4, "principal_values": [-63.3, -62.4, 25.4]}, {"atom": "N121", "isotope": "N-14", "isotropic": 43.3, "principal_values": [38.4, 38.5, 52.9]}], "localised_orbitals": [{"eV": 1.83, "spin": "up", "filling": 1.0, "share_on_the_near_atoms": 0.75, "largest_shares": {"Ga142": 0.27, "H294": 0.19, "N121": 0.1, "N240": 0.09}}], "included_correction_for_periodic_images_eV": 0.1}, {"charge": "0", "net_spin_moment_mu_B": 0, "atoms": [{"atom": "Ge293", "bonds_angstrom": {"H294": 1.638, "N97": 1.913, "N105": 1.922, "N135": 2.003, "N104": 2.05}, "iao_charge": 1.17}, {"atom": "H294", "bonds_angstrom": {"Ge293": 1.638, "Ga106": 1.884}, "bond_angles_degrees": [110.3], "iao_charge": -0.22}], "new_bonds_angstrom": {"N97–Ge293": 1.91, "N104–Ge293": 2.05, "N105–Ge293": 1.92, "Ga106–H294": 1.88, "N135–Ge293": 2.0, "Ge293–H294": 1.64}, "largest_move_of_a_host_atom_angstrom": {"within 5 Å": 0.15, "beyond": 0.15}, "localised_orbitals": [{"eV": 0.5, "spin": "both", "filling": 1.0, "share_on_the_near_atoms": 0.77, "largest_shares": {"H294": 0.29, "N135": 0.09, "N97": 0.09, "N105": 0.07}}], "included_correction_for_periodic_images_eV": 0.0}], "hydrogen's_vibrations_in_r²SCAN": {"charge": "+2", "stretches_with_only_that_bond's_atoms_moving_per_cm": [{"bond": "N135–H294", "length_angstrom": 1.018, "with_H": {"harmonic": 3422, "anharmonic_fundamental": 3252}, "with_D": {"harmonic": 2501, "anharmonic_fundamental": 2409}}], "harmonic_modes_of_its_H_with_all_other_atoms_held_per_cm": [715, 934, 3319], "their_zero_point_energy_eV": {"H": 0.308, "D": 0.218}}, "higher_forms_with_the_passivant": {"charge +2": {"r²SCAN": [{"eV_higher": 0.3, "net_spin_moment_mu_B": 0, "new_bonds_angstrom": {"N91–H294": 1.01, "N97–Ge293": 1.88, "N104–Ge293": 1.9, "N105–Ge293": 1.89, "N135–Ge293": 1.94}, "broken_bonds_angstrom": {"Ga76–N91": 2.98}}, {"eV_higher": 0.39, "net_spin_moment_mu_B": 0, "new_bonds_angstrom": {"N1–Ga46": 2.12, "N61–H294": 1.02, "N97–Ge293": 1.87, "N104–Ge293": 1.9, "N105–Ge293": 1.89, "N135–Ge293": 1.94}, "broken_bonds_angstrom": {"Ga46–N61": 2.91}}, {"eV_higher": 0.66, "net_spin_moment_mu_B": 0, "new_bonds_angstrom": {"N97–Ge293": 1.87, "N104–Ge293": 1.9, "N105–Ge293": 1.9, "N105–H294": 1.01, "N135–Ge293": 1.9}, "broken_bonds_angstrom": {"Ga90–N105": 2.94}}, {"eV_higher": 0.74, "net_spin_moment_mu_B": 0, "new_bonds_angstrom": {"N91–H294": 1.02, "N97–Ge293": 1.88, "N104–Ge293": 1.9, "N105–Ge293": 1.88, "Ga107–H294": 1.88, "N135–Ge293": 1.95}, "broken_bonds_angstrom": {"N91–Ga107": 2.65}}]}, "charge +1": {"r²SCAN": [{"eV_higher": 0.92, "net_spin_moment_mu_B": 1, "new_bonds_angstrom": {"N97–Ge293": 1.87, "N104–Ge293": 1.92, "N105–H294": 1.04, "N135–Ge293": 1.94, "Ge293–H294": 1.78}}, {"eV_higher": 1.28, "net_spin_moment_mu_B": 1, "new_bonds_angstrom": {"N97–Ge293": 1.89, "N104–Ge293": 1.92, "N105–Ge293": 1.89, "N135–Ge293": 1.98}}]}, "charge 0": {"r²SCAN": [{"eV_higher": 0.36, "net_spin_moment_mu_B": 0, "new_bonds_angstrom": {"Ga76–H294": 1.86, "Ga82–H294": 1.82, "Ga90–H294": 1.81, "N97–Ge293": 1.87, "N104–Ge293": 1.91, "N105–Ge293": 1.88, "N135–Ge293": 1.96}}, {"eV_higher": 0.52, "net_spin_moment_mu_B": 0, "new_bonds_angstrom": {"N97–Ge293": 1.88, "N104–Ge293": 1.88, "N105–Ge293": 1.87, "N135–Ge293": 1.85, "N135–H294": 1.06, "Ga142–H294": 1.82}, "broken_bonds_angstrom": {"N135–Ga142": 2.87}}, {"eV_higher": 0.64, "net_spin_moment_mu_B": 0, "new_bonds_angstrom": {"N97–Ge293": 1.95, "N104–Ge293": 2.01, "N105–H294": 1.05, "N135–Ge293": 2.06, "Ge293–H294": 1.78}}]}}, "run_times": ["r²SCAN relaxation in our DFT code, 19 runs (292 to 293 atoms): 60 to 903 s each on 16 vCPUs (AMD EPYC, Intel Xeon).", "search of the defect's forms with the learned potential PET-MAD, 6 runs (292 to 293 atoms): 222 to 728 s each on 16 vCPUs (AMD EPYC, Intel Xeon).", "r²SCAN single point with a search for lower states in our DFT code, 4 runs (292 to 293 atoms): 124 to 408 s each on 16 vCPUs (AMD EPYC, Intel Xeon).", "r²SCAN rough single points on the proposed forms in our DFT code, 19 runs (292 to 293 atoms): 84 to 374 s each on 16 vCPUs (AMD EPYC, AMD EPYC 9755, AMD EPYC 9R45, Intel Xeon, Intel Xeon 6975P-C).", "r²SCAN relaxation in our DFT code, 42 runs (292 to 293 atoms): 12 to 30 s each on one H100.", "relaxations with a learned potential, and not DFT, 19 runs (292 to 293 atoms): 4 to 20 s each on one shared H100.", "r²SCAN single point with a search for lower states in our DFT code, 8 runs (292 to 293 atoms): 13 to 22 s each on one H100.", "HSE06 relaxation in our DFT code (292 atoms): 520 s on 16 vCPUs (AMD EPYC).", "HSE06 single point with a search for lower states in our DFT code (292 atoms): 599 s on 32 vCPUs (AMD EPYC).", "HSE06 relaxation in our DFT code, 9 runs (292 to 293 atoms): 17 to 30 s each on one H100.", "HSE06 single point with a search for lower states in our DFT code, 9 runs (292 to 293 atoms): 39 to 77 s each on one H100.", "HISS single point with a search for lower states in our DFT code, 6 runs (292 to 293 atoms): 52 to 72 s each on one H100.", "HISS single point with a search for lower states in our DFT code (292 atoms): 620 s on 32 vCPUs (AMD EPYC).", "TASK single point with a search for lower states in our DFT code, 6 runs (292 to 293 atoms): 13 to 19 s each on one H100.", "TASK single point with a search for lower states in our DFT code (292 atoms): 135 s on 16 vCPUs (AMD EPYC).", "r²SCAN displacements of hydrogen in our DFT code (293 atoms): 1,685 s on 16 vCPUs (Intel Xeon Platinum 8488C)."]}